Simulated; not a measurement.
{"formula": "CaO", "space_group": "Fm-3m", "property": "shifts of the vibrations at Γ with pressure", "method": {"name": "harmonic modes at Γ, from force constants by perturbation theory in r²SCAN, in cells with 2% less and more volume, with the shape and atoms relaxed", "program": "The DFT code, with our own scripts for the modes and their slopes", "known_error": "In our tests on 14 insulators without moments, half of 62 measured slopes, all under 10 cm⁻¹ per GPa, were met within 0.4, and nine in ten within 1.1."}, "notes": ["A Grüneisen parameter is −d ln ν/d ln V, and a slope is that times the frequency over the bulk modulus, both at zero pressure and 0 K.", "Polar modes are taken at their transverse frequencies.", "In our tests, two codes' Grüneisen parameters differed by up to 0.15 for lines above 170 cm⁻¹, and mostly by up to 0.4 for those from 90 to 150, and none under 90 was compared.", "The remaining notes are on the crystal's structure and ground state.", "The gap in r²SCAN is typically 20 to 30% too narrow, by our tests."], "values": {"highest_mode_slope_cm-1_per_GPa": 6.2, "highest_mode_gruneisen_parameter": 2.54, "least_gruneisen_parameter_of_modes_from_50_cm-1": 2.54, "modes": [{"frequency_cm-1": 284, "symmetry": "T1u", "allowed_in": "infrared", "gruneisen_parameter": 2.54, "slope_cm-1_per_GPa": 6.2, "kinetic_energy_and_motion": "O 71%, Ca 29%"}], "bulk_modulus_GPa": 117}, "measured": ["The measured highest infrared-active phonon that isn't an LO mode is 295 cm⁻¹, by infrared spectroscopy (quoted on the web site homepages.ucl.ac.uk).", "Another published value of the highest zone-centre phonon that isn't an LO mode is 311 cm⁻¹ (quoted by Rakesh Roshan et al., arXiv:2110.13857, 2021).", "A measured frequency includes anharmonicity, which a harmonic one leaves out, and a mode that the measurement doesn't see can lie higher.", "Measured: bulk modulus 111 GPa (halite, static compression).", "Measured: bulk modulus 112 GPa (300 K, adiabatic).", "Measured: bulk modulus 114 GPa (298 K, crystalline)."], "structure": {"cell": {"a": 4.795}, "sites": [["Ca", "4a", 0, 0, 0], ["O", "4b", 0.5, 0.5, 0.5]], "relaxed_in": "r²SCAN", "starting_structure": "a measured one from the Crystallography Open Database"}, "ground_state": {"method": "r²SCAN", "program": "dft", "energy_above_hull_meV_per_atom": 0, "magnetic_order": "none"}, "notes_on_the_results": {"notes": ["A separate calculation of its harmonic spectrum, by frozen waves, found no imaginary mode at its own wavevectors."]}, "run_times": {"this_property": ["r²SCAN relaxation in a fixed cell, 3 runs (2 atoms, 11×11×11 k-mesh, 1 step): 4 s each on 4 vCPUs (Intel Xeon), summing to 12 s.", "r²SCAN DFPT Γ-point phonons with their ground state, 3 runs (2 atoms, 7×7×7 k-mesh): 2 s each on 4 vCPUs (AMD EPYC), summing to 6 s.", "Together these used 72 vCPU-seconds."]}}